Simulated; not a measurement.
{"formula": "Co2IrPt", "space_group": "R-3m", "property": "electric field gradients and quadrupole couplings", "method": {"name": "r²SCAN", "program": "dft", "known_error": "In our tests on 74 crystals, none a known magnet or with a U, 83 quadrupole couplings lay typically 10% from the measured ones, but small ones can be far off, and in four salts with nearly degenerate d orbitals Fe's Mössbauer splittings were mostly 1.6 to 3 times too large."}, "notes": ["Spin–orbit coupling is left out, which can move the gradients at and beside Ir and Pt. In our tests it moved some heavy elements' by next to nothing, and Bi's in Bi₂Se₃ by over half.", "The gradients are those of the magnetic state, whose order, uneven filling of the orbitals or slight distortion can give a site a gradient or an asymmetry that the structure's symmetry forbids.", "The remaining notes are on the crystal's structure and ground state.", "r²SCAN puts the magnetic metals Cr, Fe and Co too low in energy beside many of their compounds, so one that has been made can seem unstable, most of all where that element is among its competing phases.", "r²SCAN can give a metal moments that are too large, or that the real one lacks, and can choose the wrong order."], "caution": "Some of these results are doubtful; see the notes after them.", "structure": {"cell": {"a": 2.669, "c": 25.549}, "sites": [["Co", "6c", 0, 0, 0.2512], ["Ir", "3a", 0, 0, 0], ["Pt", "3b", 0, 0, 0.5]], "relaxed_in": "r²SCAN", "starting_structure": "a calculated one from the Alexandria database"}, "values": {"sites": null}, "ground_state": {"method": "r²SCAN", "program": "dft", "energy_above_hull_meV_per_atom": 97, "magnetic_order": "ferromagnetic", "kind_of_order_is_decided_in_this_method": false}, "notes_on_the_results": {"notes": ["The gradients are for atoms at rest. Vzz is the tensor's principal value of largest size, in 10²¹ V/m², and η its asymmetry. C_Q is the size of eQVzz/h, for ¹⁹¹Ir, which has spin 3/2 and Q = +816 mb (Stone, IAEA, INDC(NDS)-0833, 2021). None is given as a value, since a gradient at Ir didn't settle.", "The gradient at Ir didn't settle, since its Vzz of about −0.11 changes by 0.14 on a coarser mesh of k-points.", "Vzz at other sites: Co −0.42, Pt +6.42.", "At another element's site that isn't called unsure, a coarser mesh of k-points may change the gradient by up to a quarter, or by 0.04 × 10²¹ V/m² where it is small.", "The remaining notes are on the crystal's structure and ground state.", "The magnetic order is undecided, since the lowest states are too close to rank with confidence."]}, "run_times": {"this_property": ["r²SCAN single point with electric field gradients, 2 runs (4 atoms, spin-polarised, 800 eV cutoff): 2.8 min (8,192 k-points) and 5.4 min (21,296 k-points) on 16 vCPUs (Intel Xeon)."]}}